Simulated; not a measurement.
{"formula": "VFeCoSi", "space_group": "F-43m", "property": "plasma frequency and Fermi velocity", "method": {"name": "r²SCAN", "program": "The DFT code and BoltzTraP2 26.3.1", "known_error": "In our tests on 28 metals, its plasma frequencies missed the measured ones by 13% in the median and were mostly too high, most of all in the magnets Fe and FeSn, at 1.7 and 2.6 times the measured."}, "notes": ["BoltzTraP2 interpolated the bands from 165 irreducible k-points. The sums over the Fermi surface are at 300 K, without spin–orbit coupling. The plasma frequency is Drude's, unscreened. All electrons are taken to have one mean free path λ, which isn't calculated. Correlations that make electrons heavier are left out.", "These are the figures of the magnetic order that is given, and can change much with that order.", "The remaining notes are on the crystal's structure and ground state.", "r²SCAN puts the magnetic metals Cr, Fe and Co too low in energy beside many of their compounds, so one that has been made can seem unstable, most of all where that element is among its competing phases.", "r²SCAN can give a metal moments that are too large, or that the real one lacks, and can choose the wrong order."], "structure": {"cell": {"a": 5.616}, "sites": [["V", "4a", 0, 0, 0], ["Fe", "4c", 0.25, 0.25, 0.25], ["Co", "4d", 0.75, 0.75, 0.75], ["Si", "4b", 0.5, 0.5, 0.5]], "relaxed_in": "r²SCAN", "starting_structure": "a calculated one from the Materials Project"}, "values": {"plasma_frequency_eV": 1.66, "rms_fermi_velocity_1e5_m_per_s": 1.98, "resistivity_times_mean_free_path_1e-16_ohm_m2": 37.5, "spin_polarisation_of_current_percent": 67}, "ground_state": {"method": "r²SCAN", "program": "dft", "energy_above_hull_meV_per_atom": 33, "magnetic_order": "ferromagnetic"}, "notes_on_the_results": {"notes": ["The mean plasma frequency is 1.51 eV for the majority spin and 0.68 eV for the minority spin, which add in squares. In these sums the two spins have 0.28 and 0.02 states per eV and atom, with root-mean-square velocities of 1.86 and 3.48 × 10⁵ m/s. With one relaxation time, the current's spin polarisation is 67%, in favour of the majority spin."]}, "run_times": {"this_property": ["r²SCAN single point with band energies, 3 runs (4 atoms, 6,912 k-points, spin-polarised): from 40 s (bands at 165 k-points) to 54 s (bands at 320 k-points) on 4 vCPUs (Intel Xeon), summing to 2.4 min.", "BoltzTraP2, band interpolation and Boltzmann transport, 2 runs (4 atoms, 8 bands): 5 s (72 irreducible k-points) and 5 s (165 irreducible k-points) on 4 vCPUs (Intel Xeon).", "Together these used 10 vCPU-minutes."]}}